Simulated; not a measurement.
{"formula": "KSrVO4", "space_group": "Pnma", "property": "band gap under pressure", "method": {"name": "r²SCAN, from cells of slightly less and more volume with the shape and atoms relaxed, at 0 K", "program": "dft", "known_error": "In our tests of r²SCAN on nine mostly stiff crystals without moments, the gap's dE/d ln V was on average 1.0 eV from the measured one and its dE/dP 7 meV per GPa, though a soft crystal's error per GPa can be many times that."}, "notes": ["The remaining notes are on the crystal's structure and ground state.", "In a chromate or an alkali metal's vanadate, the gap in r²SCAN can be too wide, as four were by 15 to 23% in our tests."], "caution": "Some of these results are doubtful; see the notes after them.", "structure": {"cell": {"a": 7.437, "b": 5.815, "c": 9.974}, "sites": [["K", "4c", 0.1531, 0.25, 0.0782], ["Sr", "4c", -0.0007, 0.25, 0.699], ["V", "4c", 0.2234, 0.25, 0.4168], ["O", "4c", 0.3173, 0.25, 0.5742], ["O", "4c", 0.4977, 0.25, 0.0636], ["O", "8d", 0.213, 0.5076, 0.831]], "relaxed_in": "r²SCAN", "starting_structure": "a measured one from the Crystallography Open Database"}, "values": {"gap_slope_with_pressure_meV_per_GPa": 10.6, "gap_slope_with_log_volume_eV": -0.63, "least_direct_gap_slope_with_log_volume_eV": -0.49, "hydrostatic_bulk_modulus_GPa": 59.6}, "ground_state": {"method": "r²SCAN", "program": "dft", "energy_above_hull_meV_per_atom": 0, "band_gap_eV": 4.28, "magnetic_order": "none"}, "notes_on_the_results": {"notes": ["With 2% less and more volume (steps of 0.02 in ln V), and the shape and atoms relaxed, the pressure changes by +1.25 and −1.13 GPa, which is a bulk modulus of 59.6 GPa. Each 1% of volume changes a by 0.30%, b by 0.43% and c by 0.28%.", "The r²SCAN gap changes by +11 meV when squeezed and by −14 meV when stretched, so dE/d ln V is −0.63 eV and dE/dP is 10.6 meV per GPa.", "The least direct gap changes by +10 meV when squeezed and by −9 meV when stretched, so its dE/d ln V is −0.49 eV and its dE/dP is 8.3 meV per GPa.", "In this method a strain lowers the structure's energy, so it is mechanically unstable, and these results are for it with its symmetry kept.", "A slope of under 1 eV in the volume is within the method's error, so even its sign is unsure."]}, "run_times": {"this_property": ["r²SCAN relaxation in a fixed cell, 6 runs (28 atoms, 90 k-points): from 15 s (2 steps) to 33 s (5 steps) on 16 vCPUs (AMD EPYC), summing to 2.2 min.", "r²SCAN single point with band energies, 3 runs (28 atoms, 24 k-points): from 16 s to 25 s (both of those: bands at 55 k-points) on 16 vCPUs (AMD EPYC), summing to 58 s.", "Together these used 50 vCPU-minutes."]}}